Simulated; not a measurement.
{"title": "AsH₃(g) → AsH₂* + H*, at the two atoms of one dimer (bare Si and bare Si) on Si(001)-2×1, with one Ga atom in the nearest like top site that isn't bonded to the site", "sort": "dissociative adsorption", "process": "epitaxy on Si from the vapour, or its doping, pretreatment or contamination", "equation": "AsH₃(g) → AsH₂* + H*", "surface": "Si(001)-2×1, with one Ga atom in the nearest like top site that isn't bonded to the site: rows of dimers, eight to a cell. It is clean. The site is the two atoms of one dimer (Si and Si), which are bare. In the equation, * marks a group on the surface.", "molecules": ["arsine"], "series": [{"series": "dissociative adsorption, as a guest atom changes (reaction: AsH₃(g) → AsH₂* + H*; crystal: Si; face: (001)-2×1; cover of the other sites: none; at the two atoms of one dimer (bare Si and bare Si))", "what_changes": "a guest atom", "here": "with one Ga atom in the nearest like top site that isn't bonded to the site"}, {"series": "dissociative adsorption, as the reaction changes (crystal: Si; face: (001)-2×1; cover of the other sites: none; a guest atom: with one Ga atom in the nearest like top site that isn't bonded to the site; at the two atoms of one dimer (bare Si and bare Si))", "what_changes": "the reaction", "here": "AsH₃(g) → AsH₂* + H*"}], "method": {"slab": "The slab has 7 atomic layers, and was built at the bulk's r²SCAN+rVV10 lattice constants. Its lowest two layers are held, as is the underside's ending of H. The top's reconstruction and cover were chosen, and weren't tested against others. For this record DFT relaxed all but the 64 held atoms of the slab's 144 (GaSi₁₁₁H₃₂), in a periodic cell of 15.37 by 15.37 Å at 90° (2.36 nm²) that is 25 Å high.", "dft": "Plane-wave PAW DFT in our DFT code, with a cutoff of 510 eV (around which the plane waves fade out), the single k-point (0.25, 0.25), Gaussian smearing of 0.02 eV and a dipole correction. Each gas is one molecule in a box, at the same cutoff. Structures were converged on r²SCAN+rVV10's own forces, to 0.03 eV/Å unless a doubt says otherwise, by our optimiser, in which a learned potential only chooses the next point. Each energy is then a single point with a search for lower electronic states, magnetic ones included. The values in HSE06-D3(BJ), rev-vdW-DF2 and RPBE are such single points on r²SCAN+rVV10's structures, and not those methods' own minima or saddles. RPBE has no dispersion term, so can put a state that dispersion binds, as it does a large adsorbed molecule, far too high.", "search": "Paths were searched with the potential PET-MAD (PET-MAD-S 1.6, learned from r²SCAN without spin), with D3(BJ) added. From 2 choices of reacting atoms it relaxed 212 poses with the bonds half made, tried to climb from 23 of them to saddles, and drove the bonds from 20 other starts, and found 21 paths, repeats included. Some of those tries were on this slab with its other bare atoms of group IV capped by H, since the potential can let them catch the fragments. A saddle from there was only a first guess on the bare slab. One of the lowest paths was then tried in DFT. Each saddle has a negative curvature in DFT, and was followed down on both sides. A lower path, or another reaction altogether, may exist. Any barrier between the gas and the path's start wasn't searched for in DFT.", "zero_point_terms": "They are harmonic, from the vibrations of 10 atoms at and around the reacting bonds, with all the others held. Each is for r²SCAN+rVV10's own states, and needn't suit a method whose value is between others.", "warnings": "The optimiser's points go through the program's interface for dynamics, which can warn of a trajectory's energy whenever the search jumps to an unrelated structure. A real change of electronic state at a given structure shows against its single point, and is then listed as a doubt."}, "known_errors": ["This sort of step missed our check against measurements. Against 3 measured activation energies of hydrides' and HCl's sticking on Si(001) and Ge(001), with zero-point terms added and the lowest of our mechanisms for each, r²SCAN+rVV10 was off by 0.33 eV on average (98% of their mean size), and too low in each. On the same structures the error was 0.26 eV (77%) in HSE06-D3(BJ), 0.21 eV (62%) in rev-vdW-DF2, 0.19 eV (57%) in RPBE. An apparent activation energy of sticking is only a rough measure of the saddle's energy from the gas.", "In 94 random steps of this kind, a second search with two to four times the tries found a path more than 0.1 eV lower, or one with no barrier, in 6, where barriers averaged 1.0 eV. Six slower ones hadn't ended, and neither search can find a mechanism that wasn't among its routes.", "On our structures, mostly of non-metals, VASP's single points repeated 133 of r²SCAN+rVV10's barriers to 0.008 eV on average (1% of their mean size), and 159 reaction energies to 0.012 eV (1%). A finer k-mesh moved such values by under 0.01 eV on average (under 1%), and by 0.17 eV at most.", "Energies are electronic ones, extrapolated to no smearing, with no zero-point, thermal or entropy terms and no spin–orbit coupling. They hold for this slab and coverage, and the slab's size wasn't varied for this case."], "reacting_bonds": {"site_and_mechanism": "AsH₂ goes to a surface Si atom and H to the other", "bonds_to_form": ["As145–Si11", "H146–Si12"], "bonds_to_break": ["As145–H146"]}, "outcome": "One saddle was found on the path.", "values": [{"quantity": "barrier", "definition": "The energy of the saddle less that of the path's start.", "eV": {"r²SCAN+rVV10": 0.54, "HSE06-D3(BJ)": 0.6, "rev-vdW-DF2": 0.52, "RPBE": 0.5}, "agreement": "The slab's 3 methods with dispersion span 0.08 eV, or 15% of r²SCAN+rVV10's value.", "zero_point_term_to_add_eV": {"r²SCAN+rVV10": -0.08}}, {"quantity": "saddle's energy from the gas", "definition": "The energy of the saddle less that of the reactants apart. It's negative where the saddle lies below the gas's level.", "eV": {"r²SCAN+rVV10": -0.34, "HSE06-D3(BJ)": -0.47, "rev-vdW-DF2": -0.22, "RPBE": 0.17}, "agreement": "The slab's 3 methods with dispersion agree on the sign, and span 0.25 eV, or 74% of r²SCAN+rVV10's value. RPBE, without dispersion, has the opposite sign to r²SCAN+rVV10.", "zero_point_term_to_add_eV": {"r²SCAN+rVV10": -0.01}}, {"quantity": "reverse barrier", "definition": "The energy of the saddle less that of the path's end.", "eV": {"r²SCAN+rVV10": 2.17, "HSE06-D3(BJ)": 2.12, "rev-vdW-DF2": 2.05, "RPBE": 2.06}, "agreement": "The slab's 3 methods with dispersion span 0.12 eV, or 6% of r²SCAN+rVV10's value.", "zero_point_term_to_add_eV": {"r²SCAN+rVV10": -0.07}}, {"quantity": "adsorption energy", "definition": "The energy of the path's start less that of the reactants apart. It's negative where the gas binds. In that state Si11–As145 formed already, though none of the step's bonds has parted. Only places near the reacting sites were searched.", "eV": {"r²SCAN+rVV10": -0.88, "HSE06-D3(BJ)": -1.08, "rev-vdW-DF2": -0.74, "RPBE": -0.33}, "agreement": "The slab's 3 methods with dispersion agree on the sign, and span 0.34 eV, or 39% of r²SCAN+rVV10's value. RPBE, without dispersion, has the same sign as r²SCAN+rVV10.", "zero_point_term_to_add_eV": {"r²SCAN+rVV10": 0.07}}, {"quantity": "reaction energy", "definition": "The energy of the path's end less that of the reactants apart. It's negative where the step releases energy. The product is the minimum in which this path ends, and may not be the lowest.", "eV": {"r²SCAN+rVV10": -2.51, "HSE06-D3(BJ)": -2.6, "rev-vdW-DF2": -2.27, "RPBE": -1.89}, "agreement": "The slab's 3 methods with dispersion agree on the sign, and span 0.33 eV, or 13% of r²SCAN+rVV10's value. RPBE, without dispersion, has the same sign as r²SCAN+rVV10.", "zero_point_term_to_add_eV": {"r²SCAN+rVV10": 0.07}}], "rate_constants": {"about": "log₁₀ of rates in s⁻¹ over one saddle at one site, by harmonic transition-state theory. Each takes its method's energies, and r²SCAN+rVV10's quantum vibrations of the atoms that the zero-point terms cover, with those under 50 cm⁻¹ raised to that. The spread is that of the methods with dispersion. It isn't the whole error, since tunnelling, other paths, anharmonic motion and the other atoms' entropy are left out. None is given where a barrier is too low for the theory, or from a molecule that the method binds by under 3kT. They haven't been checked against measurements, and aren't rates of growth or etching.", "tables": [{"of": "From the gas over the saddle. It's for a free site and an ideal gas at 1 Torr, and holds while adsorbed molecules mostly desorb again. None is given where they would mostly fill the site.", "rates": [{"celsius": 400, "log10_per_second": {"r²SCAN+rVV10": 4.5, "HSE06-D3(BJ)": null, "rev-vdW-DF2": 3.6, "RPBE": 0.7}}, {"celsius": 600, "log10_per_second": {"r²SCAN+rVV10": 4.1, "HSE06-D3(BJ)": null, "rev-vdW-DF2": 3.4, "RPBE": 1.1}}, {"celsius": 800, "log10_per_second": {"r²SCAN+rVV10": 3.9, "HSE06-D3(BJ)": 4.5, "rev-vdW-DF2": 3.3, "RPBE": 1.5}, "spread_in_decades": 1.2}, {"celsius": 1000, "log10_per_second": {"r²SCAN+rVV10": 3.7, "HSE06-D3(BJ)": 4.3, "rev-vdW-DF2": 3.3, "RPBE": 1.7}, "spread_in_decades": 1.0}]}, {"of": "From the path's start over the saddle. The molecule can desorb instead, so this doesn't rank gases by how readily they react.", "rates": [{"celsius": 400, "log10_per_second": {"r²SCAN+rVV10": 9.1, "HSE06-D3(BJ)": 8.6, "rev-vdW-DF2": 9.2, "RPBE": 9.4}, "spread_in_decades": 0.6}, {"celsius": 600, "log10_per_second": {"r²SCAN+rVV10": 9.9, "HSE06-D3(BJ)": 9.5, "rev-vdW-DF2": 10.0, "RPBE": 10.1}, "spread_in_decades": 0.5}, {"celsius": 800, "log10_per_second": {"r²SCAN+rVV10": 10.4, "HSE06-D3(BJ)": 10.1, "rev-vdW-DF2": 10.5, "RPBE": null}, "spread_in_decades": 0.4}, {"celsius": 1000, "log10_per_second": {"r²SCAN+rVV10": 10.8, "HSE06-D3(BJ)": 10.5, "rev-vdW-DF2": 10.9, "RPBE": null}, "spread_in_decades": 0.4}]}, {"of": "Backwards from the path's end over the saddle.", "rates": [{"celsius": 400, "log10_per_second": {"r²SCAN+rVV10": -2.8, "HSE06-D3(BJ)": -2.5, "rev-vdW-DF2": -1.9, "RPBE": -2.0}, "spread_in_decades": 0.9}, {"celsius": 600, "log10_per_second": {"r²SCAN+rVV10": 0.8, "HSE06-D3(BJ)": 1.1, "rev-vdW-DF2": 1.5, "RPBE": 1.5}, "spread_in_decades": 0.7}, {"celsius": 800, "log10_per_second": {"r²SCAN+rVV10": 3.1, "HSE06-D3(BJ)": 3.4, "rev-vdW-DF2": 3.7, "RPBE": 3.7}, "spread_in_decades": 0.6}, {"celsius": 1000, "log10_per_second": {"r²SCAN+rVV10": 4.7, "HSE06-D3(BJ)": 4.9, "rev-vdW-DF2": 5.2, "RPBE": 5.2}, "spread_in_decades": 0.5}]}]}, "notes": ["HSE06-D3(BJ)'s values are less sure, since the program warned of the surface before the step, the path's start, the saddle and the path's end (dispersion reference change)."], "states": {"about": "All of these are r²SCAN+rVV10's, unless a key names another method. An atom's number is its place in the cell, and a bonded neighbour is any atom within about 1.3 times the sum of the covalent radii, which at a saddle can be a mere contact. Energies count from the surface before the step, with any arriving gas far away. An imaginary wavenumber is from DFT's curvature along a direction that the optimiser's model gave, so its size is a lower limit. Stiff vibrations are the harmonic ones above 1300 cm⁻¹, of the atoms around the reacting bonds alone. Bader's charges are left out where their basins were doubtful, and on a slab with covalent bonds between like atoms, where their signs can mislead. Löwdin's are on another scale, and are too positive by the electrons that their orbitals miss, as their mean shows. Atoms' moments are Hirshfeld's. A slab's gap and edges are those of the whole thin slab at its k-points, surface states and underside included, so they aren't the material's own. Those points omit Γ, so they can overstate even the slab's gap, and serve only to compare states. Where a molecule has no bound empty level, its LUMO is a state of its box. The dipole is the whole cell's, and is positive where its positive end is on top.", "in_order": [{"state": "the surface before the step", "is": "a minimum", "bonded_neighbours_Å": {"Si11": "Si23 2.31, Si27 2.31, Si12 2.33", "Si12": "Si11 2.33, Si28 2.38, Si24 2.39"}, "loewdin_charges_e": {"Si11": 0.24, "Si12": -0.13, "mean of all atoms": 0.04}, "moments_muB": {"cell": 1.0, "Si8": 0.57}, "gap_eV": {"r²SCAN+rVV10": 0.56, "HSE06-D3(BJ)": 0.92}, "band_edges_from_the_vacuum_eV": {"r²SCAN+rVV10": {"highest_filled": -5.21, "lowest_empty": -4.65}, "HSE06-D3(BJ)": {"highest_filled": -5.36, "lowest_empty": -4.44}}, "dipole_e_Å": -0.23}, {"state": "the arriving gas", "is": "a molecule of AsH₃", "lengths_Å": {"As145–H146": 1.52}, "stiff_vibrations_per_cm": [2189, 2204, 2204], "bonded_neighbours_Å": {"As145": "H148 1.52, H147 1.52, H146 1.52", "H146": "As145 1.52"}, "loewdin_charges_e": {"As145": 0.09, "H146": 0.03, "mean of all atoms": 0.04}, "homo_lumo_gap_eV": {"r²SCAN+rVV10": 6.79, "HSE06-D3(BJ)": 6.85}}, {"state": "the path's start", "is": "a minimum", "energy_eV": -0.88, "lengths_Å": {"As145–Si11": 2.43, "H146–Si12": 4.32, "As145–H146": 1.5}, "stiff_vibrations_per_cm": [2144, 2247, 2275], "bonded_neighbours_Å": {"Si11": "Si23 2.34, Si27 2.35, Si12 2.41, As145 2.43", "Si12": "Si28 2.39, Si24 2.41, Si11 2.41", "As145": "H146 1.50, H147 1.50, H148 1.51, Si11 2.43", "H146": "As145 1.50"}, "loewdin_charges_e": {"Si11": 0.14, "Si12": -0.2, "As145": 0.43, "H146": 0.07, "mean of all atoms": 0.04}, "moments_muB": {"cell": 1.0, "Si8": 0.57}, "gap_eV": {"r²SCAN+rVV10": 0.5, "HSE06-D3(BJ)": 0.87}, "dipole_e_Å": 0.28}, {"state": "the saddle", "is": "a saddle", "energy_eV": -0.34, "lengths_Å": {"As145–Si11": 2.41, "H146–Si12": 2.18, "As145–H146": 1.62}, "angles_deg": {"H146–As145–Si11": 86, "As145–H146–Si12": 114}, "imaginary_wavenumber_per_cm": 829, "stiff_vibrations_per_cm": [1531, 2091, 2251], "bonded_neighbours_Å": {"Si11": "Si23 2.32, Si27 2.33, Si12 2.42, As145 2.41", "Si12": "Si28 2.37, Si24 2.38, Si11 2.42", "As145": "H147 1.50, H148 1.52, H146 1.62, Si11 2.41", "H146": "As145 1.62"}, "loewdin_charges_e": {"Si11": 0.12, "Si12": -0.17, "As145": 0.31, "H146": 0.06, "mean of all atoms": 0.04}, "moments_muB": {"cell": 1.0, "Si8": 0.57}, "gap_eV": {"r²SCAN+rVV10": 0.54, "HSE06-D3(BJ)": 0.9}, "dipole_e_Å": 0.21}, {"state": "the path's end", "is": "a minimum", "energy_eV": -2.51, "lengths_Å": {"As145–Si11": 2.38, "H146–Si12": 1.49, "As145–H146": 3.82}, "stiff_vibrations_per_cm": [2132, 2155, 2162], "bonded_neighbours_Å": {"Si11": "Si23 2.34, Si27 2.35, Si12 2.41, As145 2.38", "Si12": "H146 1.49, Si28 2.35, Si24 2.36, Si11 2.41", "As145": "H147 1.52, H148 1.52, Si11 2.38", "H146": "Si12 1.49"}, "loewdin_charges_e": {"Si11": 0.12, "Si12": 0.16, "As145": 0.04, "H146": -0.04, "mean of all atoms": 0.04}, "moments_muB": {"cell": 1.0, "Si8": 0.58}, "gap_eV": {"r²SCAN+rVV10": 0.61, "HSE06-D3(BJ)": 0.98}, "dipole_e_Å": -0.16}]}, "structures": {"about": "Positions in Å of the reacting groups and the atoms that hold them, with the vacuum along +z. The slab is periodic in its plane, so two bonded atoms may be printed a cell apart. The minima and saddles are r²SCAN+rVV10's.", "the path's start": "Si11 8.62 7.75 14.75; Si12 10.96 7.69 15.32; Si23 7.74 5.82 13.77; Si24 11.45 5.86 13.84; Si27 7.83 9.72 13.75; Si28 11.42 9.48 13.81; As145 7.38 7.79 16.85; H146 7.65 8.88 17.83; H147 7.47 6.58 17.73; H148 5.88 7.90 16.68", "the saddle": "Si11 8.52 7.76 14.78; Si12 10.90 7.69 15.18; Si23 7.72 5.81 13.81; Si24 11.47 5.82 13.82; Si27 7.81 9.73 13.76; Si28 11.43 9.53 13.78; As145 8.42 7.99 17.17; H146 10.02 8.23 17.10; H147 8.40 6.61 17.77; H148 7.34 8.66 18.02", "the path's end": "Si11 8.39 7.75 15.00; Si12 10.79 7.69 14.99; Si23 7.74 5.85 13.79; Si24 11.46 5.77 13.78; Si27 7.82 9.67 13.79; Si28 11.43 9.58 13.74; As145 7.62 7.90 17.25; H146 11.33 7.73 16.38; H147 7.66 6.39 17.44; H148 6.16 7.85 16.81"}, "run_times": ["relaxations with the learned potential PET-MAD and D3(BJ) (144 atoms): 64 s on 8 vCPUs (AMD EPYC).", "r²SCAN+rVV10 relaxation in our DFT code, with the learned potential PET-MAD choosing the steps, 7 runs (144 to 148 atoms): 303 to 794 s each on 16 vCPUs (AMD EPYC, Intel Xeon).", "r²SCAN+rVV10 single point in our DFT code, with a search for lower electronic states, 10 runs (144 to 148 atoms): 160 to 575 s each on 16 vCPUs (AMD EPYC, Intel Xeon).", "search for the step's paths with the learned potential PET-MAD and D3(BJ), 2 runs (148 to 161 atoms): 4,028 to 4,615 s each on 16 vCPUs (AMD EPYC).", "r²SCAN+rVV10 relaxation of a molecule in our DFT code, with the learned potential PET-MAD choosing the steps (4 atoms): 14 s on 8 vCPUs (AMD EPYC).", "r²SCAN+rVV10 single point of a molecule in our DFT code, with a search for lower electronic states (4 atoms): 15 s on 8 vCPUs (AMD EPYC).", "r²SCAN+rVV10 search for saddles and their ends in our DFT code, with the learned potential PET-MAD choosing the steps (148 atoms): 1,855 s on 16 vCPUs (AMD EPYC).", "rev-vdW-DF2 single point of a molecule in our DFT code, with a search for lower electronic states (4 atoms): 11 s on 8 vCPUs (AMD EPYC).", "RPBE single point of a molecule in our DFT code, with a search for lower electronic states (4 atoms): 7 s on 8 vCPUs (AMD EPYC).", "HSE06-D3(BJ) single point of a molecule in our DFT code, with a search for lower electronic states (4 atoms): 12 s on 8 vCPUs (AMD EPYC).", "rev-vdW-DF2 single point in our DFT code, with a search for lower electronic states (144 atoms): 137 s on 16 vCPUs (AMD EPYC).", "RPBE single point in our DFT code, with a search for lower electronic states (144 atoms): 101 s on 16 vCPUs (AMD EPYC).", "HSE06-D3(BJ) single point in our DFT code, with a search for lower electronic states (144 atoms): 21 s on one H200.", "rev-vdW-DF2 single points on 3 structures in our DFT code, with a search for lower electronic states (148 atoms): 940 s on 16 vCPUs (Intel Xeon).", "RPBE single points on 3 structures in our DFT code, with a search for lower electronic states (148 atoms): 358 s on 16 vCPUs (AMD EPYC).", "HSE06-D3(BJ) single points on 3 structures in our DFT code, with a search for lower electronic states (148 atoms): 57 s on one H200.", "r²SCAN+rVV10 force constants by finite differences in our DFT code, 4 runs (144 to 148 atoms): 1,314 to 2,372 s each on 16 vCPUs (AMD EPYC).", "r²SCAN+rVV10 force constants by finite differences in our DFT code (4 atoms): 38 s on 8 vCPUs (AMD EPYC)."]}